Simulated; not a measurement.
{"formula": "ScNi4Zn8", "space_group": "I4/mmm", "property": "Bader charges", "method": {"name": "r²SCAN, with Bader's analysis of the density", "program": "our DFT code", "known_error": "In our tests on over 100 crystals, our DFT code's and VASP's mean charges of an element differed by 0.01 e in the median, and by about 0.3 e at most, in perchlorates, where our DFT code's match a calculation with all the electrons."}, "notes": ["Sites are numbered by element in the order of the structure's list, and are given only where an element's atoms differ by 0.05 e or more.", "A Bader charge is not an oxidation state: in a salt it's usually smaller, and in an alloy it also counts how the atoms share the space.", "Our own script averages the atoms' charges, and gives any maximum of the density on a bond between two like atoms of a non-metal or metalloid to those atoms.", "Electrons between the atoms, as in an electride, count as an atom's unless the density has a maximum there."], "values": {"mean_charges_e": {"Sc": 1.61, "Ni": -0.44, "Zn": 0.02}, "charges_of_unlike_sites_e": {"Zn1": 0.06, "Zn2": -0.02}, "mean_basin_volumes_Å3": {"Sc": 11.6, "Ni": 13.2, "Zn": 13.6}}, "structure": {"cell": {"a": 8.35, "c": 4.973}, "sites": [["Sc", "2a", 0, 0, 0], ["Ni", "8f", 0.25, 0.25, 0.25], ["Zn", "8i", 0.3381, 0, 0], ["Zn", "8j", 0.2801, 0.5, 0]], "relaxed_in": "r²SCAN", "starting_structure": "a calculated one from the Alexandria database"}, "ground_state": {"method": "r²SCAN", "program": "our DFT code", "energy_above_hull_meV_per_atom": 0, "magnetic_order": "none"}, "run_times": {"this_property": ["Our DFT code, r²SCAN single point with Bader charges (13 atoms, 500 k-points): 44 s on 4 vCPUs (AMD EPYC)."]}}